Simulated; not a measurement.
{"formula": "YAgSnS3", "space_group": "Pnma", "property": "refractive index and optical absorption", "method": {"name": "r²SCAN by independent particles, moved to HSE06's gap, without excitons, local fields, phonons or spin–orbit coupling", "program": "dft", "known_error": "In our tests on 54 crystals with direct gaps over 1.2 eV, it missed the refractive index measured below the gap by 3% on average, while Abbe numbers were about a quarter too high, and absorption near the edge was often only half the measured."}, "notes": ["The onsets share the error of HSE06's gap. In our tests on 80 compounds of Cu or Ag, HSE06 missed the measured gap by 0.35 eV on average, and was usually too narrow.", "The remaining notes are on the crystal's structure and ground state.", "r²SCAN puts Cu's and Ag's filled d levels too high, so such a compound's gap is typically 0.6 to 1.1 eV too narrow, and can close."], "caution": "Some of these results are doubtful; see the notes after them.", "structure": {"cell": {"a": 11.89, "b": 3.917, "c": 12.426}, "sites": [["Ag", "4c", 0.1962, 0.25, 0.1043], ["Y", "4c", 0.4881, 0.25, 0.8498], ["Sn", "4c", 0.3314, 0.25, 0.4135], ["S", "4c", 0.0153, 0.25, 0.1938], ["S", "4c", 0.252, 0.25, 0.7967], ["S", "4c", 0.3926, 0.25, 0.05]], "relaxed_in": "r²SCAN", "starting_structure": "a calculated one from the Open Quantum Materials Database"}, "values": {"refractive_index_at_long_wavelengths": 2.8, "electronic_permittivity": 7.86, "refractive_index_at_589_nm": 3.33, "refractive_index_at_589_nm_by_polarisation": {"along a": 3.0, "along b": 3.34, "along c": 3.62}, "birefringence_at_long_wavelengths": 0.201, "birefringence_at_589_nm": 0.619, "abbe_number": null, "onset_of_direct_absorption_at_1_per_μm_eV": 2.13, "onset_above_band_gap_eV": 0.32, "onset_of_direct_absorption_at_10_per_μm_eV": 2.51, "direct_absorption_at_589_nm_per_μm": 0.62, "efficiency_of_an_ideal_solar_cell_0.5_μm_thick_by_direct_absorption_percent": 17.9}, "ground_state": {"method": "r²SCAN", "program": "dft", "energy_above_hull_meV_per_atom": 49, "magnetic_order": "none"}, "notes_on_the_results": {"notes": ["Every transition is moved up by 0.42 eV, which makes the least direct gap 1.83 eV, as in HSE06. That is also its band gap, to within 0.02 eV.", "The transition across r²SCAN's least direct gap, at Γ, is forbidden or nearly so: its Kane energy 2|p|²/m is under 0.01 eV. The first transition at that point whose mean Kane energy is 1 eV or more lies 1.72 eV higher.", "Direct absorption that is under 1 per μm, but can still matter in a thick piece, begins at the least direct gap of 1.83 eV.", "Some polarisation reaches 1 per μm at 2.05 eV, and at 2.35 eV all of them do, a spread of 0.30 eV. By axis, it is first reached at 2.05 eV along a, 2.35 eV along b and 2.12 eV along c.", "Up to 9 eV, the mean ε₂, smoothed by 0.1 eV, has peaks of 7.5 at 2.9 eV, 9.4 at 4.1 eV and 10 at 4.7 eV.", "Light of 589 nm lies above the direct gap, so the index there is the real part of a complex one, which we haven't tested and which can change fast with the wavelength. The mean index rises by 0.5362 from 656 to 486 nm, for an Abbe number of 4.4, which doesn't count, since the crystal absorbs at or near those wavelengths.", "Sunlight (AM1.5G) offers 19.4 mA/cm² above the band gap of 1.81 eV, of which a film 500 nm thick on a mirror, with no reflection at its front, absorbs 13.0. With only the radiative loss of a perfect absorber with that gap, a film's efficiency would be 17.9%."]}, "run_times": {"this_property": ["HSE06 single point with band energies (24 atoms, 32 k-points, bands at 2 k-points): 31 s on 32 vCPUs (AMD EPYC).", "r²SCAN single point with independent-particle optics (24 atoms, 32 k-points, 250 bands, k·p interpolation between the k-points): 3.0 min on 4 vCPUs (AMD EPYC).", "r²SCAN single point with independent-particle optics (24 atoms, 32 k-points, 1 k-point for the optics, 56 empty bands): 51 s on 4 vCPUs (AMD EPYC).", "Together these used 32 vCPU-minutes."]}}